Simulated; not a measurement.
{"title": "A matched pair for the selective deposition of Mo: Mo(CO)₆, with AcOH as the inhibitor, on TiN(100) and on Al₂O₃", "precursor": "Mo(CO)₆ [hexacarbonylmolybdenum]", "inhibitor": "AcOH [acetic acid]", "co-reactant": "H₂ [hydrogen]", "series": ["Selective deposition: each precursor, after AcOH [acetic acid], on two surfaces. The first is bare TiN(100), and the second is amorphous Al₂O₃ with 7.2 OH per nm²", "Selective deposition: Mo(CO)₆ [hexacarbonylmolybdenum], after each inhibitor, on two surfaces. The first is bare TiN(100), and the second is amorphous Al₂O₃ with 7.2 OH per nm²"], "method": "Plane-wave PAW DFT, on periodic slabs. Learned potentials quenched any glass and proposed the poses and paths, and r²SCAN+rVV10 refined the lowest, so it gives the structures, bond lengths and charges. The other functionals' energies are single points on those structures, with hybrids only where the slab has a gap. A lower pose or path may exist, and only a few sorts of first reaction were searched. On a layer those were up to three sorts at what is left of the surface, and one attack on the inhibitor.", "known_errors": "Such calculations failed our test of whether they predict a measured selectivity. A kinetic rule, which we fixed beforehand, turned their energies into a call of growth on one surface, on the other, or with no selectivity. It was right for 22 of 50 published cases (44%), where always saying “no selectivity” is right for 25. Of the 25 selective cases it got 6 and had 3 backwards, and it called 9 of the other 25 selective. Where all the functionals agreed it was right for 19 of 38. On 24 further cases it got 11, as does that same guess. This tests the slabs, the energies and that rule together, and says nothing of any one energy's accuracy. The simpler comparisons of rates that are given here weren't tested themselves, and neither they nor the methods' agreement should be read as a forecast of whether or where a film grows. Each surface is one small, ideal patch, which is taken to stay as it is. A rate is that of the most reactive site that was found, however scarce, so a face with few such sites can seem as reactive as one with many. Steps, grain boundaries, dirt, later reactions, the precursor's decomposition in the gas and the growth of nuclei are left out, so a ratio of first steps' rates isn't a film's selectivity. This method's transition states missed our check against measurements: r²SCAN+rVV10 put 18 of 19, mostly of small molecules on silicon and metals, lower against the gas than experiments do, and was off by 0.38 eV on average (76% of their mean size, or 3.7 decades in a rate at 250 °C), and rev-vdW-DF2 by 0.30 eV (59%). A second check judged r²SCAN+rVV10's mean errors by pass marks that we fixed beforehand. Its measurements are mostly of small molecules, and its desorptions mostly of weakly bound ones, near 200 K. The 55 free-energy barriers to desorption from metals were 22% off, mostly too high, which passes, but is no better than guessing one value for all (rev-vdW-DF2 was 30% off, mostly too low, and misses). Without Au and Ag r²SCAN+rVV10's error is 32%, which would miss. The 31 on bare oxides and graphite were 18% off, which passes (rev-vdW-DF2 was 29% off, and misses). The 20 prefactors of desorption were 1.5 decades off, mostly too high, which only just passes, but is no better than guessing one value for all. The 16 free-energy barriers to a first reaction on metals were 26% off, mostly too low, which misses (rev-vdW-DF2 was 26% off, mostly too low, and misses). The 14 free-energy barriers to a layer's decomposition on metals were 51% off, mostly too high, which misses, and is no better than guessing one value for all (rev-vdW-DF2 was 50% off, and misses). The worst was four times too high, in a perfect layer that left its fragments no free site, and 3 more layers gave no value. The 10 chances that a precursor reacts at a collision were 4.2 decades off, too high in 8, which misses, and is no better than guessing one value for all (rev-vdW-DF2 was 4.0 decades off, too high in 8, and misses). About half of those references are our estimates from the dose that saturates a face, whereas the calculation is for its best site. The 12 chances that H₂ or CH₄ reacts at a collision with a metal were 1.6 decades off, too high in 12, which passes (rev-vdW-DF2 was 1.0 decades off, too high in 10, and passes). The 43 full layers' densities were 27% off, which misses. On metals the outcome was right for 42 of 43 molecules that react on heating, and 18 of 27 that leave whole, which misses. Another 5 of its slowest cases hadn't ended. No rate was checked for a precursor of Mo, Ru or Hf, on a native oxide, or for any precursor on a layer. The Al₂O₃ slab isn't in its lowest form. The values here count from the slab as it was prepared, unless they say otherwise.", "definitions": "Energies are electronic ones, in eV, with no zero-point term. A binding energy, a top and a reaction energy count from the surface and the molecule apart, and are negative where they lie lower. A reaction's top is its highest saddle, or what stands in for one, and its products may lie higher still. Its barrier is that top above the whole molecule's bound state, as it's given. No barrier was searched between that state and the gas or a path's start, so the desorption barrier is taken as the binding's size. A reaction's values are those of the site where its path was followed, and its product may lie lower at another. A table of the fastest reaction's rates takes each method's own fastest at each temperature. But on a layer each reaction's way in from the gas was followed too, and gives the top where it's the harder step. A layer's loss counts from the intact layer, with any co-reactant apart. It's that of one of the better-held molecules, so a weaker one may go sooner, and the last ones later. A method that has no value for it is given r²SCAN+rVV10's in the fates. Those and the uptakes are a freshly dosed layer's, before any co-reactant. A star marks what is bound to the surface, and ·H a molecule or ligand that has taken up a hydrogen.", "rates": {"about": "Rates are by transition-state theory, from each named method's energies on r²SCAN+rVV10's structures, with a value for each temperature. The spread is the range of the methods' logarithms. rev-vdW-DF2 and optB88-vdW are close kin, so their agreement shows little. Gases are ideal, with their translation, rigid rotation, symmetry number and spin. Calculated vibrations are r²SCAN+rVV10's harmonic ones, of the whole molecule and of the surface's light atoms that it engages. A small imaginary one counts as real, and any under 50 cm⁻¹ is raised to that. Vibrations from the clean face are r²SCAN+rVV10's harmonic ones for the same sort of state without the inhibitor, so they leave out any entropy that crowding takes. Estimated vibrations come from a rule of ours, which turns a gas's rigid motions into soft vibrations and is fitted to calculated ones, so their prefactors are only typical ones. On 919 calculated states, most of them outside that fit, it misses the free energy's thermal part by 12% on average (about 13-fold in a rate at 280 °C), and by far more with bulky ligands, so it's shifted to match a like calculated state where there is one. For a bulky precursor that is bonded or reacting on an insulator's layer, that shift instead comes from fits of ours to how tightly its structure is held, made on about 4,000 calculated states. With each face left out in turn, they miss those states' thermal part by 5% on average (about threefold in a rate at 250 °C). They're less sure in the most crowded states, and at a top that is no saddle. On a conductor's layer the same fits are used, and are less sure, since they were made on insulators. They're corrected there by half of their mean miss on the clean face, for that precursor or else for others. Every site is taken to cover 0.2 nm², to match the calculated one, to ignore its neighbours and to trap each molecule that strikes it while it's empty. Desorption follows from that by detailed balance. “At once” marks a constant over kT/h, about 10¹³ s⁻¹, where this theory fails and no spread is given. A reaction's rate is how fast an unreacted site is converted for good, if that were its only reaction. A product can fall back until its by-product leaves, or until a further step uses it up, which is assumed to take a second. Only the time that a site spends unreacted is counted, so a rate can exceed that step's. A layer's group that leaves as a molecule counts as lost only once it's in the gas. An H atom that splits off an arriving molecule on a metal is assumed not to return. The rate includes the wait for a molecule, so it can't exceed the collisions, and methods that all reach that limit may still differ on the barrier. Tunnelling, other conformers and a weakly bound molecule's free gliding are left out, so the spread isn't the whole error. These are single steps on an ideal face, and not rates of growth.", "celsius": [150, 250, 350], "pressures_Pa": {"precursor": 10, "inhibitor": 100, "co-reactant": 100}}, "surfaces": {"TiN(100)": {"is": "bare TiN(100)", "work_function_eV": {"r²SCAN+rVV10": 2.79}}, "Al₂O₃": {"is": "amorphous Al₂O₃ with 7.2 OH per nm²", "note": "This is one patch of 1.1 nm² of one glass, whose sites differ from each other and from other patches'.", "slab's_band_edges_from_the_vacuum_eV": {"r²SCAN+rVV10": {"highest_filled": -6.72, "lowest_empty": -2.14}, "HSE06-D3(BJ)": {"highest_filled": -7.6, "lowest_empty": -1.92}}}}, "precursor_on_the_clean_surfaces": {"TiN(100)": {"cell": "1.16 nm², 104 atoms before the gas, 3×3 k-points and 540 eV", "whole_molecule": {"held_by": "2 bonds between its C and the face's Ti and 4 bonds between its O and the face's Ti", "shortest_distances_Å": {"its C to the face's Ti": 2.12, "its O to the face's Ti": 2.11}, "its_most_stretched_bond": "Mo–C, by 9%", "bader_charge_of_the_bound_molecule_e": -1.31, "binding_energy_eV": {"r²SCAN+rVV10": -1.66, "rev-vdW-DF2": -1.1, "optB88-vdW": -1.33, "spread": "0.56 eV (34%)"}, "vibrations": "calculated", "desorption": {"log10_prefactor_per_second_at_250_C": 19.5, "log10_rate_constant_per_second": {"r²SCAN+rVV10": [0.3, 4.0, 6.5], "rev-vdW-DF2": [7.0, 9.4, 11.0], "optB88-vdW": [4.2, 7.2, 9.1], "spread": [6.7, 4.5]}}}, "fastest_reaction_by_r²SCAN+rVV10_at_250_C": {"equation": "Mo(CO)₆ → Mo(CO)₅* + CO* (one of its paths)", "doubts": ["Some of these results are doubtful; see the notes after them."], "sort": "scission of its Mo–CO bond", "lengths_at_its_top_Å": {"Mo–C, parting": 2.5}, "bader_charge_of_the_gas's_atoms_at_its_end_e": -1.59, "barrier_eV": {"r²SCAN+rVV10": 0.57, "rev-vdW-DF2": 0.53, "optB88-vdW": 0.51, "spread": "0.06 eV (11%)"}, "top_eV": {"r²SCAN+rVV10": -1.09, "rev-vdW-DF2": -0.57, "optB88-vdW": -0.82, "spread": "0.52 eV (48%)"}, "reaction_energy_eV": {"r²SCAN+rVV10": -2.49, "rev-vdW-DF2": -1.81, "optB88-vdW": -2.11, "spread": "0.68 eV (27%)"}, "vibrations": "calculated", "log10_prefactor_per_second_at_250_C": 13.7, "notes_on_the_results": {"doubts": ["Its saddle is DFT's version of a proposed path's top, and wasn't joined to the reactants and the product, so a higher one may lie on the way.", "Its reaction energy is that of a lower form of the product, to which no way was calculated."]}}, "log10_rate_of_the_fastest_reaction_per_site_per_second": {"r²SCAN+rVV10": [4.2, 4.2, 3.8], "rev-vdW-DF2": [4.1, 1.4, -1.3], "optB88-vdW": [4.2, 3.9, 1.1], "spread": [0.1, 2.8, 5.1]}, "other_reactions": [{"equation": "Mo(CO)₆ → MoC₆O₆*, with new covalent bonds", "no_result": "DFT followed it, but its top, its product or its rate was unsound, so its values are left out. As calculated it wasn't clearly faster than those that are given, though it might be."}, {"equation": "Mo(CO)₆ → Mo(CO)₅* + CO* (one of its paths)", "doubts": ["Some of these results are doubtful; see the notes after them."], "r²SCAN+rVV10": {"top_eV": -0.45, "reaction_energy_eV": -2.49}, "notes_on_the_results": {"doubts": ["Its saddle is very loose, or another motion's.", "Its reaction energy is that of a lower form of the product, to which no way was calculated."]}}]}, "Al₂O₃": "It isn't given here."}, "inhibitor_on_the_clean_surfaces": {"TiN(100)": {"cell": "1.16 nm², 104 atoms before the gas, 3×3 k-points and 540 eV", "doubts": ["Some of these results are doubtful; see the notes after them."], "whole_molecule": {"held_by": "1 bond between its O and the face's Ti and 1 hydrogen bond between its H and the face's N", "shortest_distances_Å": {"its O to the face's Ti": 2.17, "its H to the face's N": 1.56}, "its_most_stretched_bond": "O–H, by 9%", "bader_charge_of_the_bound_molecule_e": -0.11, "binding_energy_eV": {"r²SCAN+rVV10": -1.21, "rev-vdW-DF2": -1.04, "optB88-vdW": -1.12, "spread": "0.17 eV (14%)"}, "vibrations": "calculated", "desorption": {"log10_prefactor_per_second_at_250_C": 17.2, "log10_rate_constant_per_second": {"r²SCAN+rVV10": [3.3, 5.9, 7.7], "rev-vdW-DF2": [5.2, 7.5, 9.1], "optB88-vdW": [4.4, 6.8, 8.5], "spread": [1.9, 1.6, 1.4]}}}, "fastest_reaction_by_r²SCAN+rVV10_at_250_C": {"equation": "AcOH → OAc* + H*, by O–H scission, with the H going to the face's N", "sort": "scission of its O–H bond at the face's N", "lengths_at_its_top_Å": {"O–H, parting": 1.17, "H–N, forming": 1.35}, "bader_charge_of_the_gas's_atoms_at_its_end_e": -0.4, "barrier_eV": {"r²SCAN+rVV10": 0.02, "rev-vdW-DF2": 0.03, "optB88-vdW": 0.04, "spread": "0.02 eV"}, "top_eV": {"r²SCAN+rVV10": -1.19, "rev-vdW-DF2": -1.01, "optB88-vdW": -1.08, "spread": "0.18 eV (15%)"}, "reaction_energy_eV": {"r²SCAN+rVV10": -1.87, "rev-vdW-DF2": -1.57, "optB88-vdW": -1.7, "spread": "0.30 eV (16%)"}, "vibrations": "calculated"}, "notes_on_the_results": {"doubts": ["The program warned of the electronic state or energy of the bound molecule (density in vacuum)."]}}, "Al₂O₃": {"cell": "1.11 nm², 111 atoms before the gas, 1×1 k-points and 540 eV", "doubts": ["Some of these results are doubtful; see the notes after them."], "whole_molecule": {"held_by": "1 bond between its O and the face's Al and 1 hydrogen bond between its H and the face's O", "shortest_distances_Å": {"its O to the face's Al": 1.88, "its H to the face's O": 1.4}, "its_most_stretched_bond": "O–H, by 12%", "bader_charge_of_the_bound_molecule_e": -0.08, "binding_energy_eV": {"r²SCAN+rVV10": -1.5, "rev-vdW-DF2": -1.32, "optB88-vdW": -1.42, "HSE06-D3(BJ)": -1.42, "ωB97M-V": -1.42, "spread": "0.18 eV (12%)"}, "vibrations": "calculated", "desorption": {"log10_prefactor_per_second_at_250_C": 18.4, "log10_rate_constant_per_second": {"r²SCAN+rVV10": [1.2, 4.5, 6.7], "rev-vdW-DF2": [3.3, 6.2, 8.1], "optB88-vdW": [2.2, 7.4], "HSE06-D3(BJ)": [2.2, 7.4], "ωB97M-V": [2.2, 7.4]}}}, "fastest_reaction_by_r²SCAN+rVV10_at_250_C": {"equation": "OH* + AcOH → OAc* + H₂O", "sort": "condensation of its O–H with the face's O–H group", "lengths_at_its_top_Å": {"O–H, parting": 1.03, "H–O, forming": 1.53, "Al–O, forming": 2.64}, "barrier_eV": {"r²SCAN+rVV10": 0.6, "rev-vdW-DF2": 0.53, "optB88-vdW": 0.53, "HSE06-D3(BJ)": 0.55, "ωB97M-V": 0.56, "spread": "0.07 eV (12%)"}, "top_eV": {"r²SCAN+rVV10": -0.9, "rev-vdW-DF2": -0.79, "optB88-vdW": -0.89, "HSE06-D3(BJ)": -0.87, "ωB97M-V": -0.85, "spread": "0.11 eV (12%)"}, "reaction_energy_with_the_by_product_in_the_gas_eV": {"r²SCAN+rVV10": -0.63, "rev-vdW-DF2": -0.54, "optB88-vdW": -0.62, "HSE06-D3(BJ)": -0.71, "ωB97M-V": -0.67, "spread": "0.17 eV (27%)"}, "the_same_with_the_product_settled_to_a_lower_form_which_the_rates_do_not_use_eV": {"r²SCAN+rVV10": -0.81, "rev-vdW-DF2": -0.67, "optB88-vdW": -0.75, "HSE06-D3(BJ)": -0.77, "ωB97M-V": -0.9, "spread": "0.23 eV (28%)"}, "desorption_barrier_of_the_by_product_eV": {"r²SCAN+rVV10": 0.39, "rev-vdW-DF2": 0.35, "optB88-vdW": 0.35, "HSE06-D3(BJ)": 0.23, "ωB97M-V": 0.24, "spread": "0.16 eV (41%)"}, "vibrations": "calculated and estimated", "log10_prefactor_per_second_at_250_C": 13.4}, "other_reactions": [{"equation": "AcOH → OAc* + H*, by O–H scission", "doubts": ["Some of these results are doubtful; see the notes after them."], "r²SCAN+rVV10": {"top_eV": -1.31, "reaction_energy_eV": -1.46}, "notes_on_the_results": {"doubts": ["At 250 °C its product mostly falls back.", "Its top is a saddle that a separate search of ours found, and wasn't converged again here.", "Its reaction energy is that of a lower form of the product, to which no way was calculated."]}}], "notes_on_the_results": {"doubts": ["One of the face's protons moved to, or well towards, another atom under the bound molecule. The binding includes that, and no barrier to it was searched for."]}}}, "inhibitor_layers": {"TiN(100)": {"form": "a layer of C₂H₃O₂ from AcOH, held by O–Ti bonds (AcOH → C₂H₃O₂* + ½ H₂)", "molecules_in_the_cell": 10, "molecules_per_nm2": 5.6, "height_Å": 4.5, "bonds_to_the_face": {"O–Ti": {"for_each_molecule": 2.0, "mean_Å": 2.05}}, "share_of_the_face_hidden_from_above": 0.87, "widest_opening_from_above_Å": 1.7, "widest_opening_with_one_missing_Å": 4.1, "energy_of_adding_the_first_eV": {"r²SCAN+rVV10": -2.52, "rev-vdW-DF2": -2.22, "optB88-vdW": -2.38, "spread": "0.30 eV (12%)"}, "loss_by_heat": {"equation": "C₂H₃O₂* → C₂H₃O* + O*", "doubts": ["An acid's layer on a metal may also decompose by C–H scission, which wasn't searched, and so may go far sooner than this.", "Some of these results are doubtful; see the notes after them."], "top_eV": {"r²SCAN+rVV10": 2.25, "rev-vdW-DF2": 2.33, "optB88-vdW": 2.22, "spread": "0.11 eV (5%)"}, "reaction_energy_eV": {"r²SCAN+rVV10": 1.97, "rev-vdW-DF2": 2.08, "optB88-vdW": 1.93, "spread": "0.15 eV (8%)"}, "vibrations": "calculated and estimated", "notes_on_the_results": {"doubts": ["By r²SCAN+rVV10 at 250 °C its product mostly falls back, so its rate of crossing is an upper limit on its decomposing by this path.", "In C₂H₃O₂* → C₂H₃O* + O* nothing was followed to the gas. Its products lie where the path ended, which may be far above their lowest places. So the molecule may decompose nearly as fast as it crosses that top."]}}, "loss_by_H₂": {"equation": "C₂H₃O₂* + H₂ → AcOH + H*", "doubts": ["Some of these results are doubtful; see the notes after them."], "top_eV": {"r²SCAN+rVV10": 1.11, "rev-vdW-DF2": 1.13, "optB88-vdW": 1.1, "spread": "0.03 eV (3%)"}, "note": "In r²SCAN+rVV10 its top is crossed far faster than this, and the rate is set by the escape of what leaves.", "reaction_energy_with_the_by_product_adsorbed_eV": {"r²SCAN+rVV10": 1.04, "rev-vdW-DF2": 1.06, "optB88-vdW": 1.09, "spread": "0.05 eV (5%)"}, "reaction_energy_with_the_by_product_in_the_gas_eV": {"r²SCAN+rVV10": 2.88, "rev-vdW-DF2": 2.73, "optB88-vdW": 2.93, "spread": "0.20 eV (7%)"}, "vibrations": "calculated", "log10_rate_per_molecule_per_second": {"r²SCAN+rVV10": [-26.1, -19.5, -15.0], "rev-vdW-DF2": [-24.4, -18.1, -13.8], "optB88-vdW": [-26.7, -20.0, -15.4], "spread": [2.3, 1.9, 1.6]}, "notes_on_the_results": {"doubts": ["Another proposed path, which might be lower, came to nothing in DFT.", "Its saddle is very loose, or another motion's."]}}}, "Al₂O₃": {"form": "a layer of C₂H₃O₂ from AcOH, held by O–Al bonds, in place of some of the face's OH (AcOH + OH* → C₂H₃O₂* + H₂O)", "height_Å": 2.7, "bonds_to_the_face": {"O–Al": {"for_each_molecule": 1.7, "mean_Å": 1.9}}, "hydrogen_bonds": {"the face's O–H to its O": {"for_each_molecule": 0.3, "mean_Å": 1.66}}, "share_of_the_face_hidden_from_above": 0.86, "widest_opening_from_above_Å": 1.9, "widest_opening_with_one_missing_Å": 3.0, "face's_protons_left_in_the_cell": {"O–H": 2}, "energy_of_adding_the_first_eV": {"r²SCAN+rVV10": -0.81, "rev-vdW-DF2": -0.65, "optB88-vdW": -0.74, "HSE06-D3(BJ)": -0.77, "ωB97M-V": -0.88, "spread": "0.23 eV (28%)"}, "loss_by_heat": {"equation": "C₂H₃O₂* + H* → AcOH", "doubts": ["Some of these results are doubtful; see the notes after them."], "top_eV": {"r²SCAN+rVV10": 1.75, "rev-vdW-DF2": 1.62, "optB88-vdW": 1.64, "HSE06-D3(BJ)": 1.77, "ωB97M-V": 1.78, "spread": "0.16 eV (9%)"}, "reaction_energy_with_the_by_product_in_the_gas_eV": {"r²SCAN+rVV10": 1.82, "rev-vdW-DF2": 1.57, "optB88-vdW": 1.78, "HSE06-D3(BJ)": 1.63, "ωB97M-V": 1.86, "spread": "0.29 eV (16%)"}, "vibrations": "calculated and estimated", "notes_on_the_results": {"doubts": ["Its top has no imaginary vibration among the atoms that were moved, so it's very flat, or needs more of the face to move.", "Bonds other than its own changed too, and the energies include that.", "The step C₂H₃O₂* + H* → AcOH uses up a cell's 2 remaining acidic H, so by itself it can take at most 2 of its 6 molecules, and only thins the layer.", "The layer is crowded, in that its weakest molecule gains 1.1 eV less than a lone one in r²SCAN+rVV10. Any one molecule's loss can relieve that, so a fast loss may only thin the layer."]}}, "loss_by_H₂": {"equation": "C₂H₃O₂* + H₂ → AcOH + H*", "doubts": ["Some of these results are doubtful; see the notes after them."], "top_eV": {"r²SCAN+rVV10": 1.25, "rev-vdW-DF2": 1.26, "optB88-vdW": 1.31, "HSE06-D3(BJ)": 1.26, "ωB97M-V": 1.43, "spread": "0.18 eV (14%)"}, "reaction_energy_with_the_by_product_in_the_gas_eV": {"r²SCAN+rVV10": 1.91, "rev-vdW-DF2": 1.73, "optB88-vdW": 1.91, "HSE06-D3(BJ)": 1.75, "ωB97M-V": 1.89, "spread": "0.18 eV (9%)"}, "vibrations": "calculated", "log10_rate_per_molecule_per_second": {"r²SCAN+rVV10": [-15.1, -10.7, -7.9], "rev-vdW-DF2": [-13.1, -9.7, -7.6], "optB88-vdW": [-15.1, -10.7, -8.0], "HSE06-D3(BJ)": [-13.2, -9.6, -7.5], "ωB97M-V": [-15.0, -11.1, -8.8], "spread": [2.0, 1.5, 1.3]}, "notes_on_the_results": {"doubts": ["The layer is crowded, in that its weakest molecule gains 1.1 eV less than a lone one in r²SCAN+rVV10. Any one molecule's loss can relieve that, so a fast loss may only thin the layer."]}}, "notes_on_the_results": {"doubts": ["At 200 °C, with the inhibitor at 100 Pa and what it gives off at 0.1 Pa, this layer's free energy is up to 0.5 eV a cell above that of a layer of 4 molecules, by r²SCAN+rVV10 and a lone molecule's thermal terms. So it would fill only with more of the inhibitor, or less of that gas."]}}}, "precursor_on_a_full_layer": {"Al₂O₃": {"cell": "1.11 nm², with 141 atoms in the slab and its layer, 1×1 k-points and a cutoff of 540 eV", "whole_molecule": {"held_by": "no bond or hydrogen bond, going by distances", "shortest_distances_Å": {"its O to the face's Al": 3.28}, "height_of_its_Mo_above_the_undisturbed_layer's_highest_heavy_atom_Å": 2.1, "bader_charge_of_the_bound_molecule_e": -0.02, "binding_energy_eV": {"r²SCAN+rVV10": -0.57, "rev-vdW-DF2": -0.4, "optB88-vdW": -0.69, "HSE06-D3(BJ)": -0.55, "ωB97M-V": -0.63, "spread": "0.29 eV (51%)"}, "vibrations": "estimated", "desorption": {"log10_prefactor_per_second_at_250_C": 16.4, "log10_rate_constant_per_second": {"r²SCAN+rVV10": [11.0, 12.0, 12.7], "rev-vdW-DF2": ["at once", "at once", "at once"], "optB88-vdW": [9.5, 10.8, 11.7], "HSE06-D3(BJ)": [11.2, 12.2, 12.9], "ωB97M-V": [10.2, 11.4, 12.2]}}}, "fastest_reaction_by_r²SCAN+rVV10_at_250_C": {"equation": "[C₂H₃O₂]* + Mo(CO)₆ → [C₂H₃O₂]Mo(CO)₅* + CO, where the inhibitor's group is in square brackets", "sort": "an attack at a lone pair of the inhibitor's O", "lengths_at_its_top_Å": {"Mo–C, parting": 3.0, "Mo–O, forming": 2.8}, "barrier_eV": {"r²SCAN+rVV10": 1.29, "rev-vdW-DF2": 1.32, "optB88-vdW": 1.27, "HSE06-D3(BJ)": 1.31, "ωB97M-V": 1.22, "spread": "0.10 eV (8%)"}, "top_eV": {"r²SCAN+rVV10": 0.72, "rev-vdW-DF2": 0.92, "optB88-vdW": 0.58, "HSE06-D3(BJ)": 0.76, "ωB97M-V": 0.58, "spread": "0.34 eV (47%)"}, "reaction_energy_with_the_by_product_in_the_gas_eV": {"r²SCAN+rVV10": 0.33, "rev-vdW-DF2": 0.45, "optB88-vdW": 0.23, "HSE06-D3(BJ)": 0.35, "ωB97M-V": 0.2, "spread": "0.25 eV (76%)"}, "desorption_barrier_of_the_by_product_eV": {"r²SCAN+rVV10": 0.17, "rev-vdW-DF2": 0.14, "optB88-vdW": 0.22, "HSE06-D3(BJ)": 0.17, "ωB97M-V": 0.17, "spread": "0.08 eV (47%)"}, "vibrations": "calculated and estimated", "log10_prefactor_per_second_at_250_C": 13.0, "notes_on_the_results": {"doubts": ["The search met a form of the layer that lies 0.28 eV below the one that it was given, and its energies count from that."]}}, "log10_rate_of_the_fastest_reaction_per_site_per_second": {"r²SCAN+rVV10": [-8.9, -7.1, -5.8], "rev-vdW-DF2": [-11.2, -9.0, -7.4], "optB88-vdW": [-7.1, -5.7, -4.7], "HSE06-D3(BJ)": [-9.3, -7.5, -6.2], "ωB97M-V": [-7.2, -5.7, -4.7], "spread": [4.1, 3.3, 2.7]}, "other_reactions": [{"equation": "Mo(CO)₆ → Mo(CO)₅* + CO", "doubts": ["Some of these results are doubtful; see the notes after them."], "r²SCAN+rVV10": {"top_eV": 2.05, "reaction_energy_with_the_by_product_in_the_gas_eV": 1.33}, "notes_on_the_results": {"doubts": ["Its saddle wasn't followed down to the reactants and the products.", "The search met a form of the layer that lies 0.28 eV below the one that it was given, and its energies count from that.", "The search drew one of the face's own O atoms 2.2 Å up, and the energies include that. No barrier to that was calculated.", "The search drew one of the face's own O atoms 2.2 Å up in the products, and the energies include that. No barrier to that was calculated.", "Other bonds changed too, or an inhibitor was pushed up, and the energies include that."]}}], "notes_on_the_results": {"doubts": ["The search met a form of the layer that lies 0.28 eV below the one that it was given, and its energies count from that."]}}}, "precursor_on_a_layer_with_one_molecule_missing": {"TiN(100)": {"cell": "1.78 nm², with 223 atoms in the slab and its layer, 2×2 k-points and a cutoff of 540 eV", "not_searched": ["The clean face's reaction Mo(CO)₆ → MoC₆O₆*, with new covalent bonds wasn't searched here."], "whole_molecule": {"held_by": "bonding of its O to the face's Ti", "shortest_distances_Å": {"its O to the face's Ti": 2.22}, "height_of_its_Mo_above_the_undisturbed_layer's_highest_heavy_atom_Å": 0.8, "bader_charge_of_the_bound_molecule_e": -0.26, "binding_energy_eV": {"r²SCAN+rVV10": -1.02, "rev-vdW-DF2": -0.71, "optB88-vdW": -1.08, "spread": "0.37 eV (36%)"}, "vibrations": "estimated", "desorption": {"log10_prefactor_per_second_at_250_C": 17.8, "log10_rate_constant_per_second": {"r²SCAN+rVV10": [6.6, 8.7, 10.2], "rev-vdW-DF2": [10.3, 11.8, 12.7], "optB88-vdW": [5.9, 8.2, 9.8], "spread": [4.4, 3.6, 2.9]}}}, "fastest_reaction_by_r²SCAN+rVV10_at_250_C": {"equation": "[C₂H₃O₂]* + Mo(CO)₆ → [C₂H₃O₂]Mo(CO)₅* + CO, where the inhibitor's group is in square brackets", "doubts": ["Some of these results are doubtful; see the notes after them."], "sort": "an attack at a lone pair of the inhibitor's O", "lengths_at_its_top_Å": {"Mo–C, parting": 3.93, "Mo–O, forming": 3.12}, "barrier_eV": {"r²SCAN+rVV10": 1.48, "rev-vdW-DF2": 1.43, "optB88-vdW": 1.44, "spread": "0.05 eV (3%)"}, "top_eV": {"r²SCAN+rVV10": 0.46, "rev-vdW-DF2": 0.73, "optB88-vdW": 0.36, "spread": "0.37 eV (80%)"}, "reaction_energy_with_the_by_product_adsorbed_eV": {"r²SCAN+rVV10": 0.2, "rev-vdW-DF2": 0.42, "optB88-vdW": 0.07, "spread": "0.35 eV (175%)"}, "vibrations": "estimated", "log10_prefactor_per_second_at_250_C": 12.5, "notes_on_the_results": {"doubts": ["Its final products' energy isn't known, so its rate is an upper limit.", "The surface without what leaves has no sound energy, so the rate takes that leaving to be free.", "Other bonds changed too, or an inhibitor was pushed up, and the energies include that."]}}, "log10_rate_of_the_fastest_reaction_per_site_per_second": {"r²SCAN+rVV10": [-7.4, -6.3], "rev-vdW-DF2": [-10.6, -8.9, -7.7], "optB88-vdW": [-6.2, -4.7]}, "other_reactions": [{"equation": "Mo(CO)₆ → Mo(CO)₅* + CO*", "doubts": ["Some of these results are doubtful; see the notes after them."], "r²SCAN+rVV10": {"reaction_energy_eV": -0.49}, "notes_on_the_results": {"doubts": ["No barrier was found.", "At 250 °C its product mostly falls back.", "That nothing hinders its way from the gas is the learned potential's finding alone.", "Its own way in had a hump, which isn't counted, since in the learned potential another pose gets to the face more easily. No path between the two was searched."]}}]}, "Al₂O₃": {"cell": "1.11 nm², with 136 atoms in the slab and its layer, 1×1 k-points and a cutoff of 540 eV", "not_searched": ["The products of loss of its CO to the gas didn't keep their bonds as DFT relaxed them."], "whole_molecule": {"held_by": "no bond or hydrogen bond, going by distances", "shortest_distances_Å": {"its O to the face's Al": 3.11}, "height_of_its_Mo_above_the_undisturbed_layer's_highest_heavy_atom_Å": 0.6, "bader_charge_of_the_bound_molecule_e": -0.03, "binding_energy_eV": {"r²SCAN+rVV10": -0.74, "rev-vdW-DF2": -0.56, "optB88-vdW": -0.88, "HSE06-D3(BJ)": -0.74, "ωB97M-V": -0.79, "spread": "0.32 eV (43%)"}, "vibrations": "estimated", "desorption": {"log10_prefactor_per_second_at_250_C": 16.4, "log10_rate_constant_per_second": {"r²SCAN+rVV10": [8.9, 10.4, 11.3], "rev-vdW-DF2": [11.1, 12.1, 12.8], "optB88-vdW": [7.3, 9.0, 10.2], "HSE06-D3(BJ)": [8.9, 10.4, 11.3], "ωB97M-V": [8.3, 9.9, 10.9], "spread": [3.8, 3.1, 2.6]}}}, "fastest_reaction_by_r²SCAN+rVV10_at_250_C": {"equation": "[C₂H₃O₂]* + Mo(CO)₆ → [C₂H₃O₂]Mo(CO)₅* + CO, where the inhibitor's group is in square brackets", "sort": "an attack at a lone pair of the inhibitor's O", "lengths_at_its_top_Å": {"Mo–C, parting": 2.7, "Mo–O, forming": 2.61}, "barrier_eV": {"r²SCAN+rVV10": 1.25, "rev-vdW-DF2": 1.26, "optB88-vdW": 1.21, "HSE06-D3(BJ)": 1.32, "ωB97M-V": 1.33, "spread": "0.12 eV (10%)"}, "top_eV": {"r²SCAN+rVV10": 0.51, "rev-vdW-DF2": 0.7, "optB88-vdW": 0.33, "HSE06-D3(BJ)": 0.58, "ωB97M-V": 0.53, "spread": "0.37 eV (73%)"}, "reaction_energy_with_the_by_product_in_the_gas_eV": {"r²SCAN+rVV10": 0.04, "rev-vdW-DF2": 0.21, "optB88-vdW": -0.11, "HSE06-D3(BJ)": 0.01, "ωB97M-V": -0.11, "spread": "0.32 eV"}, "desorption_barrier_of_the_by_product_eV": "The products lie under 0.1 eV higher apart than where the path ended, which may be a strained state.", "vibrations": "calculated and estimated", "log10_prefactor_per_second_at_250_C": 12.2, "notes_on_the_results": {"doubts": ["The search met a form of the layer that lies 0.39 eV below the one that it was given, and its energies count from that."]}}, "log10_rate_of_the_fastest_reaction_per_site_per_second": {"r²SCAN+rVV10": [-7.2, -5.9, -5.0], "rev-vdW-DF2": [-9.4, -7.6, -6.4], "optB88-vdW": [-5.0, -4.1, -3.5], "HSE06-D3(BJ)": [-7.9, -6.5], "ωB97M-V": [-7.4, -6.1, -5.1]}, "notes_on_the_results": {"doubts": ["The search met a form of the layer that lies 0.39 eV below the one that it was given, and its energies count from that."]}}}, "comparison": {"about": "These are calculated steps on ideal slabs, and no forecast of whether or where a film grows, even where the methods agree. A rule that we built on such steps called 22 of 50 published cases of selective deposition rightly (44%), where always saying “no selectivity” gets 25. What follows comes from the same states as the rates above. The precursor's uptake is how often an empty site gains it for at least a second. Where the bound molecule stays that long, every collision is assumed to count, less any that a calculated saddle before that state turns back. Otherwise it's the collisions times the chance of its likeliest reaction that leaves its central atom there. It has a range where a product can fall back or carry that atom off, or where the whole molecule, if it ignored its neighbours, would fill most sites but leaves within a second, as the further step that uses that state up takes a second or no time. Where r²SCAN+rVV10 has a by-product leave within that second, its calculated exit is the further step, and gives no range. By our own criterion the inhibitor stays where a lone molecule takes the layer's form within 100 s at 100 Pa, and then can't return to the gas within a second. A form that loses an H to a metal, or an acidic one to a bare metallic nitride's N or a metal's adsorbed O (whose hop to the metal is assumed), stays instead unless it's over 0.2 eV uphill in free energy, with that H adsorbed or gone as H₂ at 0.1 Pa, and always where we lack the H's energy. The layer is then taken to be complete, unless heat removes one of its molecules, or takes one over the top of a scission on a metal (other than a β hydrogen's), within a second, which may only thin it, and the precursor then has no rate. Nor has it where a form that wouldn't last crosses such a top, or loses one of two fragments other than H, sooner than it returns to the gas. Otherwise, where no form stays the surface is taken to be clean, though a few molecules may still break there, and where only another form does, whose layer wasn't calculated, the precursor has no rate. A layer is full by our own cut-off on what a further molecule gains, and a missing molecule's site is as it was before the inhibitor came. Further bonds, cross-links and reactions of a molecule's leftover ligands are left out, and only a few sorts of loss were searched. A form that has given off a by-product is assumed not to return, though on a hydroxylated oxide it might, by taking a neighbouring OH's proton.", "the_inhibitor's_fate": {"TiN(100)": {"note": "These leave out a possible way of decomposing, which wasn't searched.", "r²SCAN+rVV10": ["stays", "stays", "stays"], "rev-vdW-DF2": ["stays", "stays", "stays"], "optB88-vdW": ["stays", "stays", "stays"]}, "Al₂O₃": {"rev-vdW-DF2": ["stays but may not fill its layer", "stays but may not fill its layer", "stays but may not fill its layer"], "optB88-vdW": ["stays but may not fill its layer", "stays but may not fill its layer", "stays but may not fill its layer"], "ωB97M-V": ["stays but may not fill its layer", "stays but may not fill its layer", "stays but may not fill its layer"]}}, "at_250_C": {"the inhibitor": "By r²SCAN+rVV10, on TiN(100) the inhibitor stays, and on Al₂O₃ it stays but may not fill its layer. On TiN(100) the layer's form lasts only if the H that it loses is carried off. On TiN(100) the layer may decompose far sooner than calculated, by a scission that wasn't searched. On Al₂O₃ the full layer's free energy is up to 0.4 eV a cell above that of 4 of its 6 molecules, with its by-product at 0.1 Pa, so it may not fill."}}, "run_times": {"about": "Measured hours of all the calculations that this pair draws on, most of which other records share. A card is a GPU.", "programs": ["dft", "dft", "PET-MAD-S 1.6.0", "dft-python", "simple-dftd3 1.7"], "r²SCAN+rVV10": {"core_hours": 2163.6}, "rev-vdW-DF2": {"core_hours": 144.62}, "optB88-vdW": {"core_hours": 246.25}, "HSE06-D3(BJ)": {"core_hours": 2.47, "card_hours": 0.2}, "ωB97M-V": {"core_hours": 5.57, "card_hours": 0.35}, "searches, and other runs": {"core_hours": 967.73, "card_hours": 0.27}}}